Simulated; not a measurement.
{"formula": "CsHS2O6F2", "space_group": "C2/c", "property": "elastic stiffness", "method": {"name": "r²SCAN, from the stresses under small strains with the atoms relaxed, at 0 K", "program": "dft", "known_error": "In our tests of r²SCAN on semiconductors and insulators without moments, the bulk modulus was typically 6% from the measured one (167 crystals), and the shear modulus 4%, mostly too high (57)."}, "notes": ["The remaining notes are on the crystal's structure and ground state.", "The gap in r²SCAN is typically 20 to 30% too narrow, by our tests."], "caution": "Some of these results are doubtful; see the notes after them.", "values": {"bulk_modulus_GPa": null, "shear_modulus_GPa": null, "young_modulus_GPa": null, "poisson_ratio": null, "elastically_stable": null, "elastic_constants_GPa": null, "density_g_per_cm3": 2.88}, "structure": {"cell": {"a": 13.642, "b": 7.655, "c": 9.483, "beta": 129.38}, "sites": [["Cs", "4e", 0, 0.1156, 0.25], ["H", "4c", 0.25, 0.25, 0], ["S", "8f", 0.1711, 0.3474, 0.7179], ["O", "8f", 0.0768, 0.2142, 0.6455], ["O", "8f", 0.2193, 0.3853, 0.6245], ["O", "8f", 0.2263, 0.1641, 0.0811], ["F", "8f", 0.1015, 0.4784, 0.2015]], "relaxed_in": "r²SCAN", "starting_structure": "a calculated one from the Materials Project"}, "ground_state": {"method": "r²SCAN", "program": "dft", "energy_above_hull_meV_per_atom": 0, "magnetic_order": "none"}, "notes_on_the_results": {"notes": ["A strain of about 1% moves atoms by up to 0.30 Å, too far for the stresses to be taken as linear in it, so there are no reliable elastic constants. The crystal is very soft along that motion, or unstable. Atoms of the site F move furthest, one of them roughly along [1−10], under the strain ε₂ = −1%, ε₄ = +1.5% (x along a and y in the plane of a and b).", "A linear fit to the stresses all the same gives, in GPa, C₁₁ = 17.6, C₁₂ = 9.4, C₁₃ = 6.3, C₂₂ = 19.8, C₂₃ = 6.5, C₃₃ = 27.5, C₄₄ = 4.1, C₅₅ = 4.7, C₆₆ = 6.0, C₁₅ = 1.4, C₂₅ = −0.4, C₃₅ = −1.2, C₄₆ = −2.8 (atoms relaxed under strains of about 1%, x along a and y in the plane of a and b). Hill's mean of those gives a bulk modulus of 12.1 GPa and a shear modulus of 5.0 GPa. These numbers may be far off, and don't count as results."]}, "run_times": {"this_property": ["r²SCAN relaxation in a fixed cell for the elastic constants, 8 runs (24 atoms, 45 k-points): from 21 s (7 steps) to 46 s (12 steps) on 16 vCPUs (AMD EPYC), summing to 4.4 min."]}}